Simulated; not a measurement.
{"material": "amorphous Sn₇₅W₁₅In₁₀ oxide", "nominal_atomic_percent": {"In": 3.23, "O": 67.74, "Sn": 24.19, "W": 4.84}, "how_its_cells_were_made": "The learned potential PET-MAD-S 1.6 cooled 6 melts of about 101 atoms (starting temperature 3100 to 3800 K) at 69 to 84 K/ps, with its pressure corrected to DFT's, to 45% of their starting temperature, and then to 300 K in a few ps. VASP, in r²SCAN+rVV10 without spin, then relaxed each glass's atoms and volume at 0 K. Springs kept the hot anions from pairing. So fast a quench leaves more disorder than a real glass has, and the composition may really crystallise or unmix.", "cell": "Number 1 of 6. One cell's values scatter about the glass's.", "atoms_in_the_cell": {"In": 4, "O": 69, "Sn": 24, "W": 5}, "structure": {"method": "A learned potential's quench, last relaxed in r²SCAN+rVV10 by our DFT code.", "cubic_cell_side_angstrom": 10.95, "positions_angstrom": {"In": [[2.49, 3.84, 10.4], [7.62, 2.48, 9.27], [3.56, 6.88, 3.8], [8.21, 6.68, 9.45]], "O": [[0.17, 10.63, 10.42], [10.1, 5.76, 9.56], [9.27, 0.08, 1.34], [7.74, 10.33, 8.05], [4.76, 5.52, 7.6], [2.41, 2.35, 8.79], [4.1, 3.01, 6.47], [8.43, 3.93, 3.11], [3.5, 2.99, 1.02], [10.28, 5.62, 4.89], [4.18, 5.16, 10.33], [6.19, 5.11, 2.1], [5.2, 0.68, 7.71], [3.13, 8.73, 6.37], [6.35, 10.46, 2.32], [8.35, 5.62, 0.64], [10.02, 4.28, 7.38], [4.88, 3.06, 8.79], [10.46, 9.8, 7.9], [4.11, 0.58, 2.01], [2.46, 10.16, 8.75], [1.1, 7.41, 7.47], [7.78, 4.48, 5.81], [1.14, 0.71, 3.6], [1.57, 7.74, 3.58], [7.42, 6.51, 3.99], [0.34, 9.08, 1.81], [6.12, 6.5, 9.86], [0.86, 10.16, 5.6], [8.83, 3.05, 0.05], [5.59, 7.66, 1.5], [4.98, 10.88, 5.07], [6.23, 2.22, 1.96], [0.29, 3.12, 10.04], [1.46, 1.19, 0.88], [0.5, 7.88, 10.71], [10.69, 5.79, 2.1], [5.63, 9.09, 7.29], [10.08, 2.65, 4.75], [6.91, 9.09, 4.72], [3.17, 6.7, 1.58], [6.54, 0.85, 10.19], [1.4, 3.12, 6.03], [8.48, 8.46, 1.82], [7.33, 4.64, 8.66], [1.82, 4.88, 8.45], [2.51, 5.78, 5.55], [1.62, 3.71, 3.41], [9.68, 9.52, 4.12], [3.08, 7.27, 9.18], [4.27, 8.86, 3.66], [5.18, 9.14, 10.44], [10.73, 3.12, 1.64], [1.32, 5.45, 0.12], [8.75, 6.86, 7.25], [3.71, 2.23, 3.94], [9.4, 0.45, 5.91], [2.95, 9.17, 0.85], [6.32, 2.82, 4.73], [3.89, 0.73, 10.12], [7.61, 0.84, 3.98], [6.22, 3.48, 10.69], [8.08, 1.99, 7.32], [8.56, 8.6, 9.99], [4.48, 4.95, 4.08], [0.03, 1.46, 7.48], [2.59, 0.82, 6.56], [9.29, 1.1, 9.41], [4.89, 7.24, 5.52]], "Sn": [[7.43, 3.75, 1.35], [10.52, 4.15, 3.39], [3.31, 6.86, 7.04], [9.87, 9.25, 0.33], [1.48, 9.39, 7.3], [1.23, 7.2, 1.59], [5.55, 1.2, 3.6], [8.19, 2.15, 5.34], [4.39, 7.21, 10.79], [2.21, 10.63, 10.63], [5.06, 1.8, 0.36], [8.19, 10.11, 3.04], [7.36, 6.84, 2.03], [4.71, 9.51, 1.8], [10.32, 4.68, 0.3], [0.58, 1.28, 5.51], [2.4, 1.96, 2.46], [3.0, 3.89, 4.98], [6.46, 4.76, 4.13], [5.91, 10.26, 8.99], [1.04, 6.57, 9.29], [0.72, 3.26, 7.99], [10.39, 1.48, 0.27], [0.62, 9.54, 3.72]], "W": [[5.51, 4.75, 9.04], [9.3, 0.2, 7.75], [3.72, 1.69, 7.61], [9.21, 5.44, 6.32], [5.34, 9.1, 5.48]]}}, "density": {"method": "The volume that VASP's r²SCAN+rVV10 gave after the learned potential's quench.", "known_error": "It was 4% from the measured density (root mean square) in 45 oxide glasses and dense films.", "g_per_cm3": 6.74}, "thermal_conductivity": {"method": "Calculated by the harmonic theory of Allen and Feldman, in r²SCAN+rVV10 without spin, by our plane-wave PAW DFT code. That relaxed the cell's atoms again at its volume, to 0.003 eV/Å, and found its force constants by perturbation theory, at 500 eV and Γ. They were interpolated to 4×4×4 wavevectors, with the long-ranged forces of the Born charges. A mode's diffusivity sums its couplings to the others by the heat flux, and we gave that sum's delta function a Gaussian's standard deviation of 1.1 meV, which is four spacings of the lower half of the modes. The modes have Bose–Einstein statistics, and the structure is frozen at every temperature. Anharmonicity, the long free paths of sound waves, any electrons' heat and a film's interfaces are left out.", "known_error": "It usually reads low, and it failed its check on films. For about 55 bulk oxide glasses at room temperature, it gave a median 0.8 of the measured value, and 0.65 to 1.1 for eight in ten. About a quarter of those were measured as diffusivities, which we multiplied by our own heat capacities. For 19 oxide and nitride films the median was 0.8 too, but that range was 0.5 to 1.6, and it predicted the changes between one laboratory's films no better than assuming none. In–Zn and In–Ga–Zn oxides read 0.45 to 0.75, and no oxide of Hf or Zr could be checked. Other temperatures are nearly unchecked, and the cold values can be much lower still, as Si₃N₄'s was at 100 K.", "at_300_k_w_per_m_k": 0.729, "along_x_y_and_z_at_300_k_w_per_m_k": [0.73, 0.723, 0.733], "by_temperature_w_per_m_k": {"100 K": 0.395, "150 K": 0.527, "200 K": 0.619, "250 K": 0.683, "300 K": 0.729, "400 K": 0.786, "500 K": 0.817, "600 K": 0.836}}, "dielectric_response": {"method": "Perturbation theory in r²SCAN+rVV10 by our DFT code, on a shifted 2×2×2 mesh, with the ions' part from the harmonic modes at Γ. One soft mode can dominate that part in a cell.", "known_error": "These weren't themselves checked against measurements. In 356 oxide cells both constants were a median 2% above those of a method in VASP, whose static constant erred by about 25% against measured oxides. That one was 1.6 to 1.8 times too high for five of nine films with much La or Zr, and only 0.4 to 0.6 of the four highest measured constants, those of Nb₂O₅, SrTa₂O₆, LaLuO₃ and a bismuth borate.", "electronic_dielectric_constant": 4.29, "static_dielectric_constant": 16.7, "mean_born_charges_e": {"In": 3.44, "O": -2.08, "Sn": 4.25, "W": 5.56}}, "run_times": ["r²SCAN+rVV10 relaxation, perturbation theory with a field and Allen–Feldman sums in our DFT code (102 atoms): 727 s on 16 vCPUs (AMD EPYC)."]}